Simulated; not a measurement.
{"material": "amorphous Ta₀.₈Zn₀.₂O₂.₂ on GaN", "family": "amorphous insulators on GaN and silicon carbide", "design": {"channel": "GaN", "host": "Ta", "guest": "Zn", "share": 0.2, "nitrogen": 0}, "what": "one cell of amorphous Ta₀.₈Zn₀.₂O₂.₂", "formula": "Ta24Zn6O66", "method": "Quenched from the melt with the learned potential PET-MAD, which also gave the vibrations, and relaxed with its cell in r²SCAN (our DFT code). The gap with vibrations is from one snapshot, so its difference from the gap at rest is noisy. A gap is at Γ. It passes over one filled level for every 20 anions, and up to as many empty ones that are spread over fewer than ten atoms. The optical permittivity is from r²SCAN in VASP.", "check_against_measurements": {"summary": "Barriers for holes were compared with 18 photoemission values from three groups, mostly of simple oxides on GaN. A change of insulator within one group's values was 0.63 eV off, against 1.03 eV for predicting no change, but among the metal oxides alone it was hardly better than predicting no change. Barriers for electrons failed the same check (1.6 eV off, no better than no change), and oxynitrides, the interface's own dipole and the other properties are unchecked.", "properties": {"barrier for holes": {"bar": "missed, with an error in a change of 0.63 eV, where 0.5 was allowed and predicting no change gives 1.03", "least_change_taken_as_resolved": "0.65 eV"}}, "failed": {"barrier for electrons": "an error in a change of 1.63 eV, against a bar of 0.50 and 1.60 for predicting no change"}}, "known_limit": "Against 12 measured cases on GaN and SiC, ten of this method's conduction edges were within about 0.8 eV, as often high as low. MgO's was about 3 eV too low, and that of an oxide of Al and Ti 1.5 eV too high. So a change in the barrier for electrons between insulators was no better than predicting none.", "caveats": ["By our own rule, a cell is partly crystallised if its cations' strongest Bragg peak is over half a perfect crystal's. Glassy ones have 0.15 to 0.4 of it, and some lie between.", "The hybrid's gaps of these glasses can miss those of real films by about 2 eV either way. Silica's is 9.9 eV against a measured 8.9 (Afanas'ev and Stesmans, 2000), and MgO's barriers on GaN are 2.3 eV for holes and 0.1 for electrons, against a measured 1.2 and 2.8 (Supardan and colleagues, 2019)."], "quench_ps": 13.8, "partly_crystallised": false, "density_g_cm3": 6.534, "optical_permittivity_zz": 3.692, "gap_ev": {"r2scan": 4.084, "hse06": 5.176, "dielectric_dependent_pbe0": 6.14, "dielectric_dependent_pbe0_with_vibrations": 5.989}, "cations": {"Ta": {"anions_around": 5.542, "median_bond_angstrom": 1.969}, "Zn": {"anions_around": 3.833, "median_bond_angstrom": 1.941}}, "largest_force_left_ev_angstrom": 0.03, "structure_from_learned_potential": {"lattice_angstrom": [[11.404, 0.0, 0.0], [0.0, 11.404, 0.0], [0.0, 0.0, 11.404]], "sites_fractional": [["Ta", 0.9876, 0.3146, 0.7453], ["O", 0.6839, 0.3633, 0.6427], ["O", 0.3661, 0.7091, 0.4954], ["O", 0.5529, 0.4151, 0.2522], ["Ta", 0.7463, 0.0488, 0.0257], ["Ta", 0.4252, 0.0283, 0.9846], ["Zn", 0.8524, 0.3827, 0.1544], ["Ta", 0.0527, 0.8179, 0.4777], ["O", 0.6187, 0.7327, 0.8659], ["O", 0.0843, 0.9421, 0.3424], ["O", 0.6324, 0.2133, 0.803], ["Ta", 0.6884, 0.5971, 0.9653], ["O", 0.0517, 0.2034, 0.5251], ["O", 0.6717, 0.622, 0.6496], ["O", 0.4507, 0.3949, 0.7306], ["Zn", 0.0779, 0.5174, 0.5338], ["Ta", 0.708, 0.8589, 0.4565], ["O", 0.0818, 0.8965, 0.9597], ["Ta", 0.5769, 0.4819, 0.6589], ["O", 0.5914, 0.9979, 0.9927], ["O", 0.9784, 0.1544, 0.7562], ["O", 0.6798, 0.8512, 0.6196], ["O", 0.1664, 0.7505, 0.3575], ["O", 0.1846, 0.7602, 0.1352], ["O", 0.6074, 0.7583, 0.3888], ["Ta", 0.2188, 0.8792, 0.2425], ["O", 0.3625, 0.6252, 0.2469], ["O", 0.9962, 0.9682, 0.5351], ["Zn", 0.9251, 0.0137, 0.6877], ["Ta", 0.2077, 0.7794, 0.9475], ["Ta", 0.5804, 0.7482, 0.7107], ["O", 0.7508, 0.455, 0.0327], ["O", 0.7637, 0.5253, 0.3668], ["O", 0.9959, 0.6226, 0.246], ["Ta", 0.9486, 0.8056, 0.9117], ["Ta", 0.21, 0.1859, 0.212], ["O", 0.7639, 0.3039, 0.2688], ["Ta", 0.2867, 0.4164, 0.7218], ["O", 0.5666, 0.6233, 0.075], ["O", 0.9827, 0.4135, 0.6159], ["Ta", 0.7024, 0.3202, 0.9062], ["O", 0.3698, 0.8756, 0.2861], ["O", 0.3185, 0.3378, 0.5576], ["O", 0.7773, 0.0856, 0.6328], ["O", 0.0407, 0.3999, 0.8766], ["O", 0.2173, 0.1435, 0.3889], ["Ta", 0.024, 0.0976, 0.4029], ["O", 0.5605, 0.1746, 0.2524], ["O", 0.7598, 0.0545, 0.184], ["O", 0.0013, 0.4163, 0.1075], ["O", 0.9928, 0.6658, 0.5061], ["O", 0.1703, 0.2937, 0.7084], ["Zn", 0.4442, 0.7353, 0.3523], ["O", 0.3991, 0.0733, 0.8386], ["Ta", 0.2223, 0.2075, 0.5497], ["Ta", 0.4025, 0.5768, 0.096], ["O", 0.8334, 0.3458, 0.813], ["O", 0.4188, 0.4194, 0.0612], ["O", 0.3854, 0.1527, 0.0845], ["O", 0.8033, 0.1939, 0.9811], ["O", 0.0487, 0.1892, 0.2588], ["O", 0.2119, 0.0275, 0.1681], ["O", 0.3322, 0.2923, 0.2481], ["O", 0.2121, 0.521, 0.1178], ["O", 0.2578, 0.4352, 0.8809], ["Ta", 0.7084, 0.1463, 0.3224], ["O", 0.9271, 0.8548, 0.7635], ["Ta", 0.1315, 0.4079, 0.0132], ["Ta", 0.6571, 0.1875, 0.6337], ["Ta", 0.1529, 0.6023, 0.2614], ["O", 0.826, 0.687, 0.9628], ["Ta", 0.3113, 0.7183, 0.6422], ["O", 0.3311, 0.8992, 0.0055], ["O", 0.5923, 0.2682, 0.0324], ["O", 0.0694, 0.6836, 0.9186], ["Zn", 0.8831, 0.6384, 0.3711], ["O", 0.3347, 0.6616, 0.9776], ["O", 0.5263, 0.1045, 0.6061], ["Zn", 0.4095, 0.0121, 0.6801], ["O", 0.6363, 0.4841, 0.8478], ["O", 0.6592, 0.0044, 0.4021], ["O", 0.1747, 0.2592, 0.0637], ["O", 0.8584, 0.8125, 0.4075], ["O", 0.1565, 0.5028, 0.3855], ["O", 0.1712, 0.8047, 0.5855], ["Ta", 0.6546, 0.4104, 0.3783], ["O", 0.2547, 0.7889, 0.7951], ["O", 0.442, 0.8431, 0.6786], ["Ta", 0.4782, 0.2877, 0.1549], ["O", 0.8436, 0.9288, 0.9836], ["O", 0.2698, 0.0752, 0.6189], ["O", 0.2309, 0.5612, 0.6546], ["O", 0.6651, 0.2505, 0.4582], ["O", 0.5502, 0.4749, 0.4937], ["O", 0.8657, 0.1117, 0.3849], ["O", 0.4569, 0.6252, 0.702]]}, "structure_after_r2scan": {"lattice_angstrom": [[11.179, 0.092, 0.512], [0.092, 11.551, 0.087], [0.512, 0.087, 11.423]], "sites_fractional": [["Ta", 0.0134, 0.2748, 0.7686], ["O", 0.6813, 0.3788, 0.5939], ["O", 0.3839, 0.7291, 0.4924], ["O", 0.5661, 0.4094, 0.271], ["Ta", 0.7205, 0.0683, 0.0239], ["Ta", 0.3934, 0.0235, 0.0268], ["Zn", 0.8305, 0.4098, 0.1467], ["Ta", 0.0536, 0.8157, 0.4751], ["O", 0.6352, 0.7372, 0.8417], ["O", 0.0989, 0.9472, 0.3385], ["O", 0.6068, 0.2698, 0.784], ["Ta", 0.6811, 0.6048, 0.9464], ["O", 0.0624, 0.1959, 0.5391], ["O", 0.6715, 0.6282, 0.6226], ["O", 0.4244, 0.4225, 0.7265], ["Zn", 0.0907, 0.5361, 0.5521], ["Ta", 0.7141, 0.8522, 0.4188], ["O", 0.0656, 0.8932, 0.9758], ["Ta", 0.5663, 0.4957, 0.6577], ["O", 0.5621, 0.0017, 0.0293], ["O", 0.9827, 0.1248, 0.7552], ["O", 0.6816, 0.8591, 0.5834], ["O", 0.1628, 0.7482, 0.3476], ["O", 0.1661, 0.7409, 0.135], ["O", 0.6172, 0.7521, 0.3548], ["Ta", 0.223, 0.872, 0.2172], ["O", 0.3602, 0.6216, 0.235], ["O", 0.987, 0.9624, 0.5338], ["Zn", 0.9005, 0.0039, 0.6876], ["Ta", 0.1911, 0.7693, 0.9495], ["Ta", 0.5878, 0.758, 0.692], ["O", 0.7363, 0.4546, 0.0107], ["O", 0.7666, 0.518, 0.3937], ["O", 0.9907, 0.5998, 0.2576], ["Ta", 0.9286, 0.8169, 0.9252], ["Ta", 0.24, 0.1923, 0.2259], ["O", 0.7775, 0.3174, 0.2767], ["Ta", 0.2578, 0.4141, 0.7042], ["O", 0.5517, 0.6313, 0.0554], ["O", 0.0735, 0.4169, 0.6696], ["Ta", 0.706, 0.325, 0.8922], ["O", 0.3689, 0.8621, 0.2673], ["O", 0.3129, 0.3325, 0.5551], ["O", 0.7645, 0.0975, 0.6463], ["O", 0.0406, 0.2852, 0.9247], ["O", 0.2392, 0.135, 0.3943], ["Ta", 0.033, 0.0954, 0.4123], ["O", 0.5767, 0.1735, 0.2515], ["O", 0.8009, 0.1128, 0.1531], ["O", 0.978, 0.4533, 0.0763], ["O", 0.9881, 0.669, 0.522], ["O", 0.1948, 0.2516, 0.7291], ["Zn", 0.449, 0.7254, 0.334], ["O", 0.3762, 0.0594, 0.878], ["Ta", 0.2338, 0.1887, 0.5576], ["Ta", 0.3878, 0.5671, 0.0823], ["O", 0.8517, 0.3454, 0.7994], ["O", 0.4492, 0.4163, 0.0573], ["O", 0.3969, 0.171, 0.107], ["O", 0.7743, 0.1578, 0.898], ["O", 0.0694, 0.1883, 0.2753], ["O", 0.241, 0.036, 0.1597], ["O", 0.3477, 0.3076, 0.2675], ["O", 0.213, 0.5046, 0.1207], ["O", 0.2114, 0.4431, 0.8696], ["Ta", 0.733, 0.1546, 0.3069], ["O", 0.9121, 0.8587, 0.7758], ["Ta", 0.1217, 0.3979, 0.0134], ["Ta", 0.6449, 0.1995, 0.629], ["Ta", 0.1513, 0.5956, 0.2624], ["O", 0.8142, 0.6898, 0.9751], ["Ta", 0.3131, 0.7315, 0.6396], ["O", 0.3095, 0.8779, 0.0376], ["O", 0.6278, 0.2504, 0.0391], ["O", 0.0533, 0.6878, 0.9184], ["Zn", 0.8848, 0.6285, 0.3947], ["O", 0.3224, 0.6495, 0.9624], ["O", 0.5106, 0.117, 0.6335], ["Zn", 0.3975, 0.0126, 0.7159], ["O", 0.6432, 0.4921, 0.8244], ["O", 0.6848, 0.9955, 0.3538], ["O", 0.187, 0.2773, 0.0962], ["O", 0.8748, 0.804, 0.3902], ["O", 0.1606, 0.5086, 0.3953], ["O", 0.1684, 0.8053, 0.5806], ["Ta", 0.6552, 0.4076, 0.4104], ["O", 0.2492, 0.8003, 0.7965], ["O", 0.4452, 0.8524, 0.6794], ["Ta", 0.5, 0.2986, 0.1725], ["O", 0.8106, 0.9323, 0.9968], ["O", 0.2736, 0.0513, 0.6192], ["O", 0.2402, 0.5764, 0.6482], ["O", 0.6542, 0.2335, 0.4531], ["O", 0.5273, 0.493, 0.4972], ["O", 0.8727, 0.1181, 0.3958], ["O", 0.4595, 0.6406, 0.6996]]}, "run_times": ["r²SCAN and HSE06 on the channel's crystal in our DFT code (4 atoms): 11 s on 16 vCPUs (Intel Xeon).", "melt, quench and vibrations of the glass with PET-MAD, 6 runs (96 atoms): 1,755 to 1,874 s each on 4 vCPUs (AMD EPYC).", "r²SCAN relaxation of the glass in our DFT code, 6 runs (96 atoms): 202 to 1,377 s each on 16 vCPUs (Intel Xeon).", "levels of the glass in our DFT code, once with HSE06 and twice with dielectric-dependent PBE0, 6 runs (96 atoms): 264 to 570 s each on 16 vCPUs (Intel Xeon).", "melt and quench of the insulator on the channel with PET-MAD, 10 runs (289 atoms): 1,245 to 1,993 s each on 16 vCPUs (AMD EPYC).", "r²SCAN relaxation of the stack in our DFT code, 10 runs (379 atoms): 379 to 1,254 s each on 16 vCPUs (Intel Xeon)."]}